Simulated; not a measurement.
{"formula": "InSbSe", "space_group": "Pm", "property": "Raman spectrum", "method": {"name": "harmonic modes at Γ, from force constants by displacements in r²SCAN+rVV10, and Born charges and Raman tensors by perturbation theory in r²SCAN, with Placzek's formula for a powder's areas at 532 nm and 300 K, off resonance", "program": "The DFT code, with our own scripts for the modes, their symmetries and their areas", "known_error": "In our tests on 40 insulators, half of 110 measured Raman lines were met within 1.4%, and nine in ten within 7%; the line of largest area was the one that is measured strongest in 8 of 10 crystals (whose spectra we took from memory), and no efficiency was set against a measured one."}, "notes": ["Strongest means of largest area. Widths aren't calculated, and a narrow line may stand taller.", "Stability away from Γ wasn't calculated.", "The values leave out spin–orbit coupling.", "The remaining notes are on the crystal's structure and ground state.", "Without spin–orbit coupling, a narrow gap in r²SCAN+rVV10 of a compound of Sb, Te, Hg or Tl can be too wide as well as too narrow."], "caution": "Some of these results are doubtful; see the notes after them.", "values": {"lines_allowed_by_symmetry": 15, "strongest_line_cm-1": 129, "strongest_line_percent_of_area": 89, "strongest_line_efficiency_1e-9_per_cm_per_sr": 17000, "total_efficiency_1e-9_per_cm_per_sr": 19000, "lines": [{"frequency_cm-1": 33, "symmetry": "A′", "area_percent_of_strongest": null, "kinetic_energy_and_motion": "Sb 49%, In 34%, Se 17%"}, {"frequency_cm-1": 129, "symmetry": "A′", "area_percent_of_strongest": 100, "kinetic_energy_and_motion": "Sb 52%, Se 42%"}, {"frequency_cm-1": 169, "symmetry": "A′", "area_percent_of_strongest": "<1", "kinetic_energy_and_motion": "Se 51%, In 42%; stretches In–Se"}, {"frequency_cm-1": 171, "symmetry": "A″", "area_percent_of_strongest": "<1", "kinetic_energy_and_motion": "Se 61%, In 39%; stretches In–Se"}, {"frequency_cm-1": 183, "symmetry": "A′", "area_percent_of_strongest": 3, "kinetic_energy_and_motion": "Sb 96%"}, {"frequency_cm-1": 209, "symmetry": "A′", "area_percent_of_strongest": "<1", "kinetic_energy_and_motion": "Se 51%, In 41%; stretches In–Se"}, {"frequency_cm-1": 214, "symmetry": "A′", "area_percent_of_strongest": 1, "kinetic_energy_and_motion": "In 55%, Se 36%; stretches In–Se and In–Sb"}], "other_lines_cm-1": [46, 60, 68, 88, 147, 162, 180, 192], "optical_modes_by_where_symmetry_allows_them": {"Raman and infrared": "10A′ + 5A″"}, "mean_electronic_permittivity": 7.8}, "structure": {"cell": {"a": 6.799, "b": 4.073, "c": 7.56, "beta": 106.9}, "sites": [["In", "1a", 0, 0, 0], ["In", "1b", 0.4662, 0.5, 0.0224], ["Sb", "1a", 0.2001, 0, 0.3854], ["Sb", "1b", 0.4986, 0.5, 0.401], ["Se", "1a", 0.5966, 0, 0.8639], ["Se", "1b", 0.0806, 0.5, 0.8069]], "relaxed_in": "r²SCAN+rVV10", "starting_structure": "a calculated one from the Alexandria database"}, "ground_state": {"method": "r²SCAN+rVV10", "program": "dft", "energy_above_hull_meV_per_atom": 28, "magnetic_order": "none"}, "notes_on_the_results": {"notes": ["Of the 15 lines, 7 are described in full. What is described has about 93% of the area, and takes in every line above 50 cm⁻¹ that has 3% of the strongest one's area or more.", "Its lines under 50 cm⁻¹ aren't counted among the strongest, in the shares or in the efficiencies. They lie close to the laser's own line, and their areas go nearly as the inverse square of an unsure frequency. As calculated, and in percent of the strongest line above 50 cm⁻¹, those areas are 25 at 33 and 20 at 46 cm⁻¹.", "With a least direct gap of only 1.37 eV in r²SCAN+rVV10, the Raman strengths are rough, and in our test a gap of 1.2 eV gave ZnO the wrong strongest line. They grow fast as a gap narrows, so any error in the gap shows in them, and a laser of 2.33 eV that is near the real gap, or above it, gives other strengths, by resonance.", "Polar modes are given at their transverse frequencies, with only the Raman area that is scattered near those. Their longitudinal and oblique waves scatter at other frequencies, up to 221 cm⁻¹, and are left out of the lines, the total and the shares."]}, "run_times": {"this_property": ["r²SCAN+rVV10 finite-difference Γ-point phonons with their ground state (6 atoms, 120 k-points): 3.1 min on 16 vCPUs (AMD EPYC).", "r²SCAN DFPT permittivity and Born charges with their ground state (6 atoms, 120 k-points, 840-point k-mesh for the field's response in a reduced basis): 4.0 min on 16 vCPUs (AMD EPYC).", "r²SCAN DFPT Raman tensors and χ⁽²⁾ with their ground state (6 atoms, 72 k-points, 768-point k-mesh for the field's response in a reduced basis): 32 min on 16 vCPUs (Intel Xeon).", "Together these used 10 vCPU-hours."]}}